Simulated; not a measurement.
{"material": "amorphous Ge₃₀Te₃₇Se₃₃", "family": "infrared chalcogenide glasses", "design": {"base": "Se", "second": "Te", "second_percent": 37, "third": "Ge", "third_percent": 30, "fourth": null, "fourth_percent": 0}, "nominal_atomic_percent": {"Ge": 30.0, "Se": 33.0, "Te": 37.0}, "method": "One cell of this glass, which learned potentials quenched from the melt and DFT then relaxed. One cell's values scatter about the glass's. The melts were cooled under a load, which was chosen to bring six trial glasses near their measured densities. So fast a quench leaves more disorder than a real glass has, and the composition may really crystallise or unmix. VASP then calculated the cells in r²SCAN+rVV10 at one k-point, without spin. A cell counts as relaxed if no force is over 0.15 eV/Å. A learned potential proposes how the ions follow a strain or a field, and directions in which it slides are pinned. That can leave one cell's modulus a fifth too high. The moduli are Voigt's averages, an upper bound. Neighbours are counted within 0.4 Å of the sum of their covalent radii but not across four-membered rings, and their means are over the atoms. The mean bond length averages each kind of bond's median. The formation energy is from the elements' crystals and molecules, whose runs had their own cutoff and k-meshes, with no correction. The electrons' responses are plain r²SCAN's. The spectrum is of independent electrons on a finer mesh, with the empty bands raised by HSE06's shift. Tauc's line is fitted where α is 100,000 to 400,000 per cm. The index is at 1550 nm, from that spectrum alone. The index leaves out the defects' absorption, below the Tauc gap or under 0.25 eV in r²SCAN. A nearly gapless cell's index can be a fifth from the others'.", "check_against_measurements": {"summary": "Against measurements on chalcogenide films and glasses, this method's mean error, and its root-mean-square error in a change, were: density 3% low and 4% (32 cases, and 1 with no value); Young's modulus 14% low and 20% (32 cases); index 7% high and 11% (18 cases); dielectric constant κ 4% high and 24% (8 cases, and 2 with no value); Tauc gap 22% low and 29% (27 cases). Over amorphous materials of all sorts, they were 1% high and 2% for 50 bond lengths, and 1% high and 13% for 53 coordination numbers. Between like materials the Tauc gap did no better than predicting no change. There were too few cases to judge dielectric constant κ. No formation energy or thermal conductivity was compared.", "properties": {"density": {"bar": "met", "least_change_taken_as_resolved": "10%"}, "Young's modulus": {"bar": "missed, with an error in a change of 20%, against a bar of 13% and 44% for predicting no change", "least_change_taken_as_resolved": "22%"}, "refractive index": {"bar": "missed, with an error in a change of 11%, against a bar of 3.5% and 22% for predicting no change", "least_change_taken_as_resolved": "13%"}, "mean bond length": {"bar": "missed, with an error in a change of 2.7% among films, against a bar of 2% and 22% for predicting no change", "least_change_taken_as_resolved": "4%"}, "mean coordination number": {"bar": "missed, with an error in a change of 13% (15% among films), against a bar of 10% and 69% for predicting no change", "least_change_taken_as_resolved": "17%"}}, "failed": {"Tauc gap, between like materials": "an error in a change of 29%, against a bar of 9% and 24% for predicting no change"}}, "atoms_in_the_cell": {"Ge": 30, "Se": 33, "Te": 37}, "density_g_per_cm3": 4.776, "youngs_modulus_gpa": 18.198, "mean_coordination": 2.62, "mean_bond_length_angstrom": 2.522, "formation_energy_ev_per_atom": -0.076, "static_dielectric_constant": 13.998, "refractive_index": 3.246, "tauc_gap_ev": 0.832, "bulk_modulus_gpa": 13.937, "shear_modulus_gpa": 7.095, "electronic_dielectric_constant": 9.589, "hse06_gap_between_levels_at_gamma_ev": 1.17, "failures": [], "structure_from_the_learned_potential": {"cubic_cell_side_angstrom": 14.861, "positions_angstrom": {"Ge": [[14.39, 7.561, 4.185], [7.411, 14.052, 9.236], [4.77, 1.583, 9.734], [4.403, 6.406, 7.986], [3.31, 10.2, 14.744], [9.189, 8.901, 12.481], [10.796, 0.79, 9.68], [9.088, 8.17, 4.074], [3.212, 3.486, 9.433], [0.288, 1.607, 8.699], [8.265, 6.751, 9.423], [11.747, 2.489, 14.671], [12.542, 13.919, 0.309], [11.22, 11.677, 13.254], [2.801, 1.25, 12.621], [6.896, 6.087, 12.918], [13.253, 14.022, 7.262], [14.166, 4.461, 14.312], [12.779, 8.302, 13.492], [1.34, 7.249, 1.024], [0.946, 5.466, 6.987], [3.655, 13.104, 10.301], [9.879, 13.405, 6.471], [6.508, 2.305, 3.42], [8.046, 13.3, 3.216], [0.871, 13.777, 4.658], [0.402, 11.894, 1.386], [5.967, 4.591, 0.622], [7.36, 5.389, 5.973], [6.662, 9.567, 6.078]], "Se": [[6.822, 1.43, 8.566], [8.166, 3.858, 4.327], [6.824, 11.212, 3.374], [3.736, 5.67, 10.137], [5.323, 4.544, 6.793], [1.526, 4.586, 0.385], [11.531, 0.826, 1.523], [3.298, 14.85, 8.74], [10.509, 7.998, 14.309], [0.062, 14.005, 0.325], [13.81, 2.234, 13.488], [6.827, 7.411, 4.667], [9.251, 14.188, 10.75], [2.752, 11.733, 1.622], [1.628, 8.115, 3.277], [5.111, 1.466, 12.039], [3.628, 7.914, 0.442], [11.79, 12.157, 7.105], [4.869, 4.984, 13.405], [7.85, 12.546, 7.375], [2.494, 7.315, 6.868], [9.127, 5.459, 7.565], [4.221, 2.919, 3.605], [14.41, 5.616, 8.924], [11.739, 13.98, 12.914], [0.613, 13.294, 7.009], [8.956, 11.263, 12.69], [10.219, 13.11, 4.122], [12.299, 4.529, 0.933], [6.835, 8.423, 12.472], [7.937, 5.884, 0.182], [7.689, 5.011, 10.947], [6.02, 12.717, 10.649]], "Te": [[14.398, 5.05, 4.833], [14.18, 11.906, 3.73], [2.582, 2.065, 0.206], [9.958, 1.083, 7.209], [14.448, 9.398, 0.531], [4.431, 5.281, 2.648], [0.201, 1.343, 4.116], [3.425, 14.019, 4.239], [13.224, 3.476, 8.087], [1.576, 10.034, 12.763], [13.182, 14.543, 9.819], [12.726, 10.199, 11.682], [5.529, 13.669, 0.279], [12.691, 1.122, 5.582], [14.159, 9.014, 6.355], [11.017, 3.146, 10.774], [8.366, 9.686, 2.035], [3.618, 9.308, 11.046], [10.455, 6.121, 3.378], [11.544, 11.626, 0.996], [12.374, 7.985, 2.51], [10.254, 8.301, 10.175], [1.245, 2.879, 11.059], [4.074, 9.833, 5.316], [5.682, 11.072, 14.121], [2.195, 13.562, 12.439], [9.876, 9.337, 6.286], [13.918, 6.237, 12.368], [9.648, 2.605, 13.111], [6.777, 0.109, 4.795], [2.721, 10.969, 9.075], [6.172, 8.267, 8.561], [6.984, 2.188, 0.884], [2.228, 3.175, 7.031], [8.242, 13.821, 0.676], [4.018, 12.356, 6.376], [11.912, 7.608, 6.997]]}}, "structure_relaxed_by_dft": {"cubic_cell_side_angstrom": 14.896, "positions_angstrom": {"Ge": [[14.43, 7.572, 4.248], [7.51, 14.13, 9.233], [4.903, 1.654, 9.727], [4.403, 6.389, 7.994], [3.375, 10.286, 14.757], [8.977, 8.893, 12.511], [10.824, 0.907, 9.698], [9.092, 8.317, 4.117], [3.254, 3.484, 9.509], [0.326, 1.723, 8.929], [8.194, 6.684, 9.457], [11.821, 2.296, 14.847], [12.675, 13.726, 0.247], [11.209, 11.537, 13.168], [3.04, 1.102, 12.761], [6.742, 6.012, 12.877], [13.326, 14.294, 7.162], [13.923, 4.594, 14.478], [12.544, 8.035, 13.678], [1.358, 7.555, 0.986], [1.042, 5.473, 7.002], [3.786, 13.162, 10.144], [9.962, 13.504, 6.469], [6.472, 2.361, 3.474], [8.032, 13.387, 3.251], [0.89, 13.952, 4.577], [0.556, 11.815, 1.471], [5.828, 4.501, 0.566], [7.384, 5.398, 6.011], [6.623, 9.586, 6.099]], "Se": [[6.991, 1.511, 8.597], [8.172, 3.932, 4.299], [6.71, 11.367, 3.466], [3.661, 5.709, 10.138], [5.334, 4.527, 6.803], [1.16, 5.16, 0.503], [11.618, 0.522, 1.552], [3.483, 0.058, 8.613], [10.172, 8.082, 14.393], [0.151, 13.889, 0.297], [14.014, 2.263, 13.871], [6.857, 7.422, 4.709], [9.386, 14.187, 10.704], [2.904, 11.735, 1.698], [1.65, 8.068, 3.31], [5.302, 1.348, 12.002], [3.672, 7.963, 0.431], [11.943, 12.346, 7.076], [4.723, 4.859, 13.375], [7.957, 12.631, 7.385], [2.564, 7.335, 6.815], [9.15, 5.449, 7.606], [4.181, 2.972, 3.651], [14.659, 5.686, 9.014], [11.844, 13.822, 12.894], [0.675, 13.637, 6.948], [8.91, 11.286, 12.62], [10.205, 13.068, 4.151], [12.16, 4.319, 1.186], [6.634, 8.375, 12.446], [7.787, 5.816, 0.104], [7.536, 4.906, 10.898], [6.126, 12.733, 10.578]], "Te": [[14.409, 5.063, 4.931], [14.286, 11.985, 3.765], [2.881, 1.853, 0.231], [10.051, 1.16, 7.157], [14.455, 9.542, 0.409], [4.366, 5.292, 2.605], [0.237, 1.474, 3.996], [3.466, 14.092, 4.129], [13.305, 3.624, 8.391], [1.596, 10.001, 12.792], [13.261, 14.707, 9.757], [12.607, 9.886, 11.698], [5.626, 13.807, 0.195], [12.718, 1.302, 5.449], [14.18, 9.101, 6.362], [11.227, 3.169, 11.023], [8.163, 9.773, 2.101], [3.69, 9.514, 11.024], [10.405, 6.249, 3.358], [11.647, 11.413, 0.859], [12.499, 7.896, 2.49], [10.148, 8.271, 10.253], [1.441, 2.83, 11.29], [4.076, 9.862, 5.233], [5.756, 11.137, 14.181], [2.36, 13.514, 12.304], [9.908, 9.42, 6.367], [13.119, 5.818, 12.325], [9.747, 2.498, 13.262], [6.826, 0.193, 4.848], [2.831, 11.048, 8.932], [6.13, 8.247, 8.567], [6.953, 2.153, 0.943], [2.263, 3.14, 7.088], [8.341, 13.86, 0.721], [4.088, 12.432, 6.241], [11.955, 7.706, 7.094]]}}, "run_times": ["melt and quench on a learned NEP in LAMMPS, and an anneal on PET-MAD-S 1.6, 6 runs (100 atoms): 913 to 975 s each on 4 vCPUs (AMD EPYC).", "r²SCAN+rVV10 relaxation in VASP, 6 runs (100 atoms): 1,010 to 2,536 s each on 16 vCPUs (AMD EPYC).", "r²SCAN response to a field in VASP, 2 runs (100 atoms): 1,829 to 5,379 s each on 16 vCPUs (AMD EPYC, Intel Xeon).", "r²SCAN+rVV10 force constants in VASP, 2 runs (100 atoms): 610 to 1,131 s each on 16 vCPUs (AMD EPYC).", "r²SCAN+rVV10 elastic constants in VASP, 6 runs (100 atoms): 989 to 1,657 s each on 16 vCPUs (AMD EPYC, Intel Xeon).", "HSE06 levels in VASP, 4 runs (100 atoms): 215 to 271 s each on 16 vCPUs (AMD EPYC, Intel Xeon).", "r²SCAN optical spectrum in VASP, 4 runs (100 atoms): 802 to 869 s each on 16 vCPUs (AMD EPYC).", "r²SCAN response to a field in VASP, with no result, 2 runs: 135 to 5,453 s each on 16 vCPUs (AMD EPYC)."]}